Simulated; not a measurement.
{"formula": "BaGa12Ge4", "space_group": "Im-3", "property": "optical response and colour of a metal", "method": {"name": "r²SCAN", "program": "dft", "known_error": "In our tests on 21 metals, its reflectance near 633 nm missed the measured one by 4 percentage points in the median, but by 19 to 28 in copper, TiN and AuAl₂, and in an earlier test by 38 in VN."}, "notes": ["The spectrum is that of independent particles, without local fields or spin–orbit coupling. The free electrons' damping isn't calculated, but taken as 0.1 eV. The transitions between bands are smeared by 0.1 eV, and their lifetimes, which would smooth peaks and dips, are left out.", "A reflectance is a flat surface's at normal incidence, and the colour is that of its mirror reflection in daylight. They and ε are means over polarisations. The film is free-standing and has that mean ε, and the sunlight is AM1.5G. The sphere is far smaller than the wavelength, and a value for a range is a mean over photon energy. The dip is the lowest clear local minimum from 390 to 750 nm, and its place is only rough.", "The lowest plasmon is taken as the first energy at which ε₁ rises through zero with an ε₂ under 2, or under 5 if that zero is sharp. The strongest peak of energy loss can lie far higher. Over 8 eV ε₁ often grazes zero, so the plasmon can be many eV wide, and another zero could have counted. Its energy hasn't been tested against measurement."], "values": {"unscreened_plasma_energy_of_free_electrons_eV": 3.37, "lowest_plasmon_eV": 13.31, "interband_onset_eV": null, "reflectance_percent": {"450 nm": 67, "550 nm": 65, "633 nm": 66, "650 nm": 67}, "permittivity_at_633_nm": {"ε1": -9.7, "ε2": 27}, "dip_in_reflectance": {"wavelength_nm": 520, "reflectance_percent": 65}, "interband_ε2": {"0.5 eV": 126, "0.75 eV": 100, "1 eV": 73, "1.25 eV": 57, "1.5 eV": 44, "2 eV": 27, "3 eV": 18, "5 eV": 4.8}, "plasmonic_quality_−ε1/ε2_at_633_nm": 0.36, "colour_CIELAB": {"L*": 85, "a*": 1, "b*": -1, "C*": 1}, "sunlight_absorbed_by_an_opaque_piece_percent": 29, "daylight_through_a_10_nm_film_percent": 15, "absorption_of_a_small_sphere_in_water_um2_per_um3": {"400 to 700 nm": 10, "700 to 1350 nm": 2.8}, "mean_interband_ε2_from_800_to_2500_nm": 76}, "structure": {"cell": {"a": 8.945}, "sites": [["Ba", "2a", 0, 0, 0], ["Ga", "24g", 0, 0.1463, 0.3598], ["Ge", "8c", 0.25, 0.25, 0.25]], "relaxed_in": "r²SCAN", "starting_structure": "a calculated one from the Alexandria database"}, "ground_state": {"method": "r²SCAN", "program": "dft", "energy_above_hull_meV_per_atom": 114, "magnetic_order": "none"}, "notes_on_the_results": {"notes": ["The mean ε₁ first rises through zero at 0.26 eV, but with an ε₂ of 213 that is too damped to count as a plasmon. The lowest zero that is sharp, or has little loss, is the plasmon at 13.31 eV.", "The mean ε₂ of the transitions between bands is already over 1 at 0.3 eV, the lowest energy that is looked at, so no onset is given. A clear window, in which it stays under 1 just above the plasmon, is looked for only where the plasmon lies under 5 eV.", "The absorption of a small sphere of it in water has no strong, clear peak between 0.5 and 5 eV, but rises to 74 μm² per μm³ by 5 eV. The sphere's plasmon needs ε₁ near −3.5 and a small ε₂."]}, "run_times": {"this_property": ["r²SCAN single point with independent-particle optics (17 atoms, 6×6×6 k-mesh, 219 bands, k·p interpolation between the k-points): 2.9 min on 4 vCPUs (Intel Xeon)."]}}